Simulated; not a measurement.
{"formula": "SrAlF5", "space_group": "P2_1/c", "property": "point defect", "of": {"defect": "interstitial H"}, "method": {"name": "DD-RSH-CAM supercell at one k-point, with the atoms held where r²SCAN left them after a search in PBEsol, and corrected for its size", "program": "VASP 6.6.1, with our DFT code for the band gap and the permittivities, and pydefect 0.10.1 for the correction", "known_error": "Hydrogen's levels were 0.13 eV from measured ones on average in eight semiconductors, though in wide gaps it came out deep where a shallow state is also seen."}, "notes": ["Charges from +1 to −1 were calculated, in a supercell of 112 atoms whose images lie 11.6 Å apart. There, at one mean-value k-point, away from Γ, VASP relaxed eleven defect structures with PBEsol, and then, with r²SCAN, the best at each charge that the defect held. A relaxation stops, often at its first step in the second functional, once it is predicted to gain under 4 meV more in the first or 8 meV in the second, and that gain is counted. One that runs out of steps may have up to 50 meV left. The size correction (after Kumagai and Oba) uses a static permittivity of 6.6 to 7.2 by axis.", "Only its likeliest places were calculated, so a lower one may have been missed.", "The remaining notes are on the crystal's structure and ground state.", "The gap of a halide in r²SCAN is typically 25 to 35% too narrow, by our tests."], "caution": "Some of these results are doubtful; see the notes after them.", "values": {"stable_charges": null, "transition_levels": null}, "structure": {"cell": {"a": 8.93, "b": 7.446, "c": 13.425, "beta": 127.51}, "sites": [["Sr", "4e", 0.1752, 0.2183, 0.3595], ["Sr", "4e", 0.2642, 0.7202, 0.5395], ["Al", "4e", 0.2961, 0.206, 0.6641], ["Al", "4e", 0.3052, 0.6962, 0.3133], ["F", "4e", 0.0747, 0.2142, 0.6367], ["F", "4e", 0.1179, 0.7303, 0.1507], ["F", "4e", 0.1517, 0.5616, 0.3314], ["F", "4e", 0.2226, 0.611, 0.8489], ["F", "4e", 0.2295, 0.0511, 0.5428], ["F", "4e", 0.2392, 0.1111, 0.0604], ["F", "4e", 0.3704, 0.0122, 0.7757], ["F", "4e", 0.3978, 0.1628, 0.3023], ["F", "4e", 0.458, 0.6901, 0.7865], ["F", "4e", 0.4906, 0.6811, 0.4766]], "relaxed_in": "r²SCAN", "starting_structure": "a measured one from the Crystallography Open Database"}, "ground_state": {"method": "r²SCAN", "program": "our DFT code", "energy_above_hull_meV_per_atom": 0, "magnetic_order": "none"}, "notes_on_the_results": {"notes": ["VASP then ran DD-RSH-CAM on three of the defect's structures and on the perfect cell, with the atoms held. Those are the states that were stable in r²SCAN or might become so, and the hybrid hasn't tested any other charge. The valence-band top is the perfect cell's highest level, moved by r²SCAN's step from its k-point to the true top, and the gap of 14.2 eV is DD-RSH-CAM's by our DFT code. DD-RSH-CAM's share of exact exchange falls from 100% at short range to 48% at long range, which is the inverse of the crystal's electronic permittivity, and is half way between at 0.3 Å.", "Its levels in DD-RSH-CAM aren't settled, since not every run finished soundly.", "Counting from the valence-band top, the study from r²SCAN's energies, in HSE06's gap of 9.8 eV, has (+1/−1) at 6.47 eV. That puts (+1/−1) 3.35 eV below HSE06's conduction-band bottom.", "These further numbers aren't settled. DD-RSH-CAM has only a state at a charge of +1, and so no level."]}, "run_times": {"this_property": ["Our DFT code, r²SCAN DFPT permittivity and Born charges with their ground state (56 atoms, 18 k-points, further k-points of its own for the field's response): 51 s on 16 vCPUs (Intel Xeon).", "Our DFT code, RPA@r²SCAN dielectric matrix at one q-point with its ground state (56 atoms, 2 k-points, 2,954 empty bands, 100 eV screening cutoff): 4.0 min on 16 vCPUs (Intel Xeon).", "Our DFT code, DD-RSH-CAM single point (56 atoms, 8 k-points): 2.4 min on 32 vCPUs (Intel Xeon).", "Our DFT code, DD-RSH-CAM's screened stand-in single point with band energies (56 atoms, 8 k-points, bands at 2 k-points): 1.9 min on 32 vCPUs (AMD EPYC).", "Our DFT code, r²SCAN single point (56 atoms, 18 k-points): 13 s on 16 vCPUs (Intel Xeon).", "Our DFT code, HSE06 single point with band energies (56 atoms, 8 k-points, bands at 2 k-points): 1.7 min on 32 vCPUs (AMD EPYC).", "Our DFT code, r²SCAN single point with band energies (56 atoms, 36 k-points, bands at 4 k-points): 33 s on 16 vCPUs (Intel Xeon).", "Our DFT code, r²SCAN DFPT Γ-point phonons, permittivity and Born charges with their ground state (56 atoms, 18 k-points, further k-points of its own for the field's response): 5.7 min on 16 vCPUs (Intel Xeon).", "pydefect, finite-size charge corrections, 12 runs: 2 to 3 s each on 4 vCPUs (AMD EPYC), summing to 26 s.", "Its runs, timed or not, include those on the perfect crystal, and the semilocal search for the defect's structures."]}}